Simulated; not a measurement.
{"formula": "Ag2CdSiTe3Se", "space_group": "Cm", "property": "Seebeck coefficient against doping and temperature", "of": {"carriers": "electrons"}, "method": {"name": "Boltzmann equation at a constant relaxation time, on HSE06's bands with spin–orbit coupling, as our own script fitted them to its levels and r²SCAN's", "program": "The DFT code and BoltzTraP2 26.3.1", "known_error": "In our tests on 16 doped crystals with gaps under 1 eV in r²SCAN, it missed 66 measured coefficients by 20 μV/K in the median, and nine in ten by under 70."}, "notes": ["BoltzTraP2 interpolated the bands from 326 k-points that symmetry leaves distinct, and misses further points near the edges by about 1 meV.", "Each mass is that of one parabolic band with as many electrons and the same conductivity or Seebeck coefficient.", "The values without an axis are for grains of all orientations side by side. In so low a symmetry the axes are the conductivity's principal ones, which are found anew at each doping and temperature.", "While one sign of carrier conducts, the coefficient depends on how the relaxation time changes with energy, and not on its length. The second set of values has scattering in proportion to the density of states, which in doped crystals missed measurements by more, nearly always falling short, and sometimes had the wrong sign.", "Doping only moves the Fermi level in the static crystal's bands, which is crude at 10²¹ per cm³. Phonon drag and polarons are left out, and whether the crystal can be so doped or so heated isn't calculated.", "The remaining notes are on the crystal's structure and ground state.", "r²SCAN+rVV10 puts Cu's and Ag's filled d levels too high, so such a compound's gap is typically 0.6 to 1.1 eV too narrow, and can close.", "With spin–orbit coupling a gap in r²SCAN+rVV10 is usually too narrow, so it needn't be nearer the real one than the gap without."], "caution": "Some of these results are doubtful; see the notes after them.", "structure": {"cell": {"a": 8.649, "b": 8.768, "c": 7.509, "beta": 124.24}, "sites": [["Ag", "4b", 0, 0.2339, 0], ["Cd", "2a", 0.508, 0, 0.4807], ["Si", "2a", 0.0165, 0, 0.4788], ["Te", "2a", 0.6615, 0, 0.2288], ["Te", "4b", 0.1205, 0.2275, 0.7269], ["Se", "2a", 0.1258, 0, 0.262]], "relaxed_in": "r²SCAN+rVV10", "starting_structure": "a calculated one from the Open Quantum Materials Database"}, "values": {"net_doping_per_cm3": [1e+18, 1e+19, 1e+20, 1e+21], "seebeck_coefficient_microvolt_per_K": {"300 K": [-230, -82, -44, null], "600 K": [-332, -162, -87, null], "900 K": [-415, -237, -129, null]}, "seebeck_coefficient_with_scattering_by_density_of_states_microvolt_per_K": {"300 K": [-180, -41, -3, null], "600 K": [-260, -84, 3, null], "900 K": [-316, -131, -8, null]}, "seebeck_coefficient_by_axis_microvolt_per_K": {"best conducting": {"300 K": [-228, -82, -51, null], "600 K": [-334, -168, -98, null], "900 K": [-426, -251, -142, null]}, "second": {"300 K": [-230, -81, -38, null], "600 K": [-328, -157, -80, null], "900 K": [-408, -229, -124, null]}, "third": {"300 K": [-231, -83, -40, null], "600 K": [-332, -162, -79, null], "900 K": [-411, -231, -116, null]}}, "conductivity_over_relaxation_time_1e18_per_ohm_m_s": {"300 K": [0.21, 1.8, 11, null], "600 K": [0.18, 1.7, 11, null], "900 K": [0.15, 1.4, 10, null]}, "conductivity_over_relaxation_time_by_axis_1e18_per_ohm_m_s": {"best conducting": {"300 K": [0.22, 1.9, 14, null], "600 K": [0.19, 1.8, 14, null], "900 K": [0.17, 1.6, 13, null]}, "second": {"300 K": [0.21, 1.9, 10, null], "600 K": [0.19, 1.7, 10, null], "900 K": [0.15, 1.4, 9.4, null]}, "third": {"300 K": [0.19, 1.7, 10, null], "600 K": [0.17, 1.5, 9.5, null], "900 K": [0.14, 1.3, 8.7, null]}}, "undoped_seebeck_coefficient_microvolt_per_K": {"600 K": -506, "900 K": -354}, "undoped_seebeck_coefficient_with_scattering_by_density_of_states_microvolt_per_K": {"600 K": -835, "900 K": -558}, "undoped_seebeck_coefficient_by_axis_microvolt_per_K": {"best conducting": {"600 K": -264, "900 K": -199}, "second": {"600 K": -734, "900 K": -498}, "third": {"600 K": -615, "900 K": -427}}, "undoped_conductivity_over_relaxation_time_1e18_per_ohm_m_s": {"600 K": 0.00016, "900 K": 0.0086}, "undoped_conductivity_over_relaxation_time_by_axis_1e18_per_ohm_m_s": {"best conducting": {"600 K": 0.00019, "900 K": 0.011}, "second": {"600 K": 0.00014, "900 K": 0.0077}, "third": {"600 K": 0.00013, "900 K": 0.0074}}, "undoped_carriers_of_each_sign_per_cm3": {"600 K": 670000000000000.0, "900 K": 4.4e+16}, "fermi_level_above_the_conduction_band_bottom_eV": {"300 K": [0.0, 0.12, 0.36, null], "600 K": [-0.06, 0.09, 0.34, null], "900 K": [-0.16, 0.04, 0.3, null]}, "conductivity_mass_in_electron_masses": {"300 K": [0.14, 0.15, 0.25, null], "600 K": [0.15, 0.17, 0.26, null], "900 K": [0.18, 0.2, 0.27, null]}, "seebeck_mass_in_electron_masses": {"300 K": [0.12, 0.13, 0.32, null], "600 K": [0.14, 0.16, 0.33, null], "900 K": [0.18, 0.2, 0.36, null]}, "highest_power_factor_over_relaxation_time_1e10_W_per_m_K2_s": {"300 K": 2.9, "600 K": 11, "900 K": 23}, "doping_at_that_power_factor_per_cm3": {"300 K": 3e+20, "600 K": 3e+20, "900 K": 4e+20}, "seebeck_coefficient_at_that_power_factor_microvolt_per_K": {"300 K": -35, "600 K": -67, "900 K": -92}, "with_a_coefficient_of_at_least_100_microvolt_per_K": {"highest_power_factor_over_relaxation_time_1e10_W_per_m_K2_s": {"300 K": 1.3, "600 K": 7.1, "900 K": 22}, "doping_at_that_power_factor_per_cm3": {"300 K": 4e+18, "600 K": 6e+19, "900 K": 3e+20}, "seebeck_coefficient_at_that_power_factor_microvolt_per_K": {"300 K": -133, "600 K": -100, "900 K": -101}}, "gap_of_these_bands_eV": 1.01}, "ground_state": {"method": "r²SCAN+rVV10", "program": "dft", "energy_above_hull_meV_per_atom": 41, "magnetic_order": "none"}, "notes_on_the_results": {"notes": ["The bands are r²SCAN's, corrected by a fit to HSE06's own levels at 38 k-points. Near the edges the fit misses a point that is left out of it by about 2 meV, on average.", "The bands have a gap of 1.01 eV, against a gap of 0.59 eV in r²SCAN with spin–orbit coupling.", "Within 0.3 eV of their bottom, the conduction bands have minima at Γ (one valley) and at the zone-boundary point k = (1, 0, −0.5) (one valley, 0.24 eV higher). Here k is in the reciprocal axes of the conventional cell. Valleys with a barrier of under 15 meV between them count as one.", "The undoped values hang on the gap, and the coefficient above all on the assumption that electrons and holes have the same relaxation time. At 600 and 900 K they hold only for a perfect crystal, since a real one's defects can outnumber so few carriers. At 600 K the coefficient can be tens of μV/K off, since the sums count no state over 18 kT from the Fermi level. At 300 K the gap is too wide for the sums to give them.", "A null Seebeck coefficient at one doping is where the Fermi level would lie over 0.5 eV beyond the gap, which wasn't calculated.", "The highest power factor is sought among the dopings of 10¹⁷ to 10²¹ per cm³ that give the coefficient the carriers' own sign, and leave the Fermi level within 0.5 eV of the gap. At 300, 600 and 900 K it is still rising at one of those limits. At 300, 600 and 900 K its coefficient is under 100 μV/K in size, so the carriers' own conduction of heat would leave a poor thermoelectric."]}, "run_times": {"this_property": ["r²SCAN single point, 2 runs (8 atoms): 8 s (36 k-points) and 24 s (180 k-points) on 4 vCPUs (AMD EPYC).", "r²SCAN single point with band energies (8 atoms, 100 k-points, bands at 178 k-points): 10 s on 16 vCPUs (AMD EPYC).", "r²SCAN single point with band energies, 2 runs (8 atoms, 100 k-points): 17 s (bands at 15 k-points) and 18 s (bands at 29 k-points) on 4 vCPUs (AMD EPYC).", "r²SCAN+SOC single point with band energies, 8 runs (8 atoms, 75 k-points): from 20 s (bands at 4 k-points) to 51 s (bands at 86 k-points) on 16 vCPUs (AMD EPYC), summing to 5.2 min.", "Gaussian-process model of a hybrid's correction to the bands, 3 runs: 1 to 2 s each on 4 vCPUs (AMD EPYC), summing to 5 s.", "HSE06+SOC single point with band energies, 2 runs (8 atoms, 16 k-points, light settings): 3.6 min (bands at 12 k-points) and 4.5 min (bands at 18 k-points) on 16 vCPUs (AMD EPYC).", "BoltzTraP2, band interpolation and Boltzmann transport (8 atoms, 10 bands, 326 irreducible k-points): 24 s on 4 vCPUs (AMD EPYC).", "BoltzTraP2, band interpolation and search for valleys (8 atoms, 10 bands, 326 irreducible k-points): 18 s on 4 vCPUs (AMD EPYC).", "Together these used 3.7 vCPU-hours."]}}